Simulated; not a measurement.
{"material": "amorphous La₅₉Si₃₀Al₁₁ oxide", "nominal_atomic_percent": {"Al": 4.15, "La": 22.26, "O": 62.26, "Si": 11.32}, "how_its_cells_were_made": "The learned potential PET-MAD-S 1.6 cooled 6 melts of about 98 atoms (starting temperature 3500 to 4400 K) at 77 to 97 K/ps, with its pressure corrected to DFT's, to 45% of their starting temperature, and then to 300 K in a few ps. VASP, in r²SCAN+rVV10 without spin, then relaxed each glass's atoms and volume at 0 K. Springs kept the hot anions from pairing. So fast a quench leaves more disorder than a real glass has, and the composition may really crystallise or unmix.", "cell": "Number 5 of 6. One cell's values scatter about the glass's.", "atoms_in_the_cell": {"Al": 4, "La": 22, "O": 61, "Si": 11}, "structure": {"method": "A learned potential's quench, last relaxed in r²SCAN+rVV10 by our DFT code.", "cubic_cell_side_angstrom": 11.377, "positions_angstrom": {"Al": [[6.54, 0.52, 10.3], [2.49, 9.16, 6.14], [0.27, 5.05, 2.05], [9.77, 5.0, 6.6]], "La": [[9.11, 10.46, 2.67], [1.78, 10.72, 8.78], [1.05, 8.71, 2.84], [9.6, 11.36, 8.56], [3.35, 8.12, 10.48], [5.1, 3.16, 10.8], [2.18, 2.02, 2.9], [10.09, 8.52, 6.02], [6.34, 1.55, 2.77], [1.17, 5.81, 5.36], [6.33, 9.01, 7.89], [6.99, 5.27, 4.69], [0.88, 2.28, 10.94], [10.59, 7.67, 9.4], [8.72, 3.43, 1.19], [4.39, 5.63, 7.61], [9.69, 2.17, 5.09], [6.06, 6.23, 1.45], [7.42, 5.93, 9.46], [4.99, 9.56, 2.83], [1.33, 2.49, 6.93], [6.02, 2.03, 7.46]], "O": [[6.83, 1.62, 0.33], [2.76, 4.49, 10.06], [1.02, 6.24, 3.09], [7.48, 1.29, 5.54], [9.67, 9.58, 10.61], [6.77, 10.7, 4.03], [10.04, 8.17, 3.19], [8.25, 7.78, 8.2], [6.91, 3.89, 2.76], [9.68, 5.55, 10.49], [1.8, 1.63, 9.01], [2.14, 4.82, 7.56], [8.39, 4.06, 5.88], [10.7, 6.46, 7.14], [2.52, 3.72, 4.84], [0.72, 1.46, 4.75], [8.76, 1.46, 2.74], [11.07, 10.25, 1.44], [5.24, 7.21, 9.12], [3.04, 8.97, 7.81], [3.39, 6.49, 5.63], [9.47, 6.25, 4.83], [10.82, 10.54, 4.57], [5.16, 4.13, 5.71], [0.22, 3.28, 2.09], [2.03, 0.7, 0.87], [4.46, 0.17, 1.59], [10.57, 1.35, 7.08], [3.42, 10.5, 10.57], [1.93, 10.86, 3.63], [1.12, 5.29, 0.51], [0.29, 4.22, 9.22], [5.79, 7.21, 6.12], [9.89, 2.9, 10.48], [11.07, 3.99, 5.92], [7.22, 9.85, 1.48], [6.9, 4.62, 0.02], [3.76, 2.17, 6.56], [6.54, 10.08, 10.3], [7.77, 6.82, 2.96], [9.92, 5.51, 2.24], [0.88, 9.1, 10.67], [3.1, 3.51, 1.01], [5.13, 1.32, 9.58], [4.41, 2.22, 3.94], [5.27, 8.47, 0.68], [9.19, 4.41, 8.26], [7.56, 0.82, 8.9], [8.23, 10.12, 6.24], [11.3, 0.17, 10.4], [10.98, 9.47, 7.93], [5.8, 10.97, 6.6], [5.78, 4.13, 8.74], [3.76, 6.08, 0.52], [5.05, 7.14, 3.55], [2.88, 9.46, 1.46], [1.7, 10.82, 6.23], [1.17, 8.3, 5.29], [7.46, 7.6, 11.23], [3.93, 8.97, 5.04], [1.55, 6.71, 9.37]], "Si": [[9.36, 6.7, 3.25], [6.75, 9.02, 0.16], [0.91, 11.22, 4.83], [3.18, 10.93, 0.74], [3.98, 3.1, 5.24], [7.07, 11.09, 5.6], [2.67, 4.92, 0.34], [4.54, 7.44, 5.07], [1.62, 5.16, 9.04], [11.08, 10.13, 11.2], [10.05, 4.26, 9.61]]}}, "density": {"method": "The volume that VASP's r²SCAN+rVV10 gave after the learned potential's quench.", "known_error": "It was 4% from the measured density (root mean square) in 45 oxide glasses and dense films.", "g_per_cm3": 5.02}, "thermal_conductivity": {"method": "Calculated by the harmonic theory of Allen and Feldman, in r²SCAN+rVV10 without spin, by our plane-wave PAW DFT code. That relaxed the cell's atoms again at its volume, to 0.003 eV/Å, and found its force constants by perturbation theory, at 500 eV and Γ. They were interpolated to 4×4×4 wavevectors, with the long-ranged forces of the Born charges. A mode's diffusivity sums its couplings to the others by the heat flux, and we gave that sum's delta function a Gaussian's standard deviation of 1 meV, which is four spacings of the lower half of the modes. The modes have Bose–Einstein statistics, and the structure is frozen at every temperature. Anharmonicity, the long free paths of sound waves, any electrons' heat and a film's interfaces are left out.", "known_error": "It usually reads low, and it failed its check on films. For about 55 bulk oxide glasses at room temperature, it gave a median 0.8 of the measured value, and 0.65 to 1.1 for eight in ten. About a quarter of those were measured as diffusivities, which we multiplied by our own heat capacities. For 19 oxide and nitride films the median was 0.8 too, but that range was 0.5 to 1.6, and it predicted the changes between one laboratory's films no better than assuming none. In–Zn and In–Ga–Zn oxides read 0.45 to 0.75, and no oxide of Hf or Zr could be checked. Other temperatures are nearly unchecked, and the cold values can be much lower still, as Si₃N₄'s was at 100 K.", "at_300_k_w_per_m_k": 0.63, "along_x_y_and_z_at_300_k_w_per_m_k": [0.609, 0.651, 0.631], "by_temperature_w_per_m_k": {"100 K": 0.363, "150 K": 0.473, "200 K": 0.546, "250 K": 0.595, "300 K": 0.63, "400 K": 0.674, "500 K": 0.698, "600 K": 0.714}}, "dielectric_response": {"method": "Perturbation theory in r²SCAN+rVV10 by our DFT code, on a shifted 2×2×2 mesh, with the ions' part from the harmonic modes at Γ. One soft mode can dominate that part in a cell.", "known_error": "These weren't themselves checked against measurements. In 356 oxide cells both constants were a median 2% above those of a method in VASP, whose static constant erred by about 25% against measured oxides. That one was 1.6 to 1.8 times too high for five of nine films with much La or Zr, and only 0.4 to 0.6 of the four highest measured constants, those of Nb₂O₅, SrTa₂O₆, LaLuO₃ and a bismuth borate.", "electronic_dielectric_constant": 3.49, "static_dielectric_constant": 16.2, "mean_born_charges_e": {"Al": 2.74, "La": 4.0, "O": -2.18, "Si": 3.12}}, "run_times": ["r²SCAN+rVV10 relaxation, perturbation theory with a field and Allen–Feldman sums in our DFT code (98 atoms): 524 s on 16 vCPUs (AMD EPYC)."]}